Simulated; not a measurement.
{"formula": "La2Zr2O7", "space_group": "Fd-3m", "property": "lattice thermal conductivity", "of": {"temperature_K": 600}, "method": {"name": "the phonons' Boltzmann equation with three-phonon, four-phonon and isotope scattering, and wave-like tunnelling between branches, on forces from r²SCAN", "program": "The DFT code, phono3py 4.13 and FourPhonon 1.3, with our own scripts for the force constants", "known_error": "In our tests near 300 K, some in PBEsol, crystals that were too anharmonic for this method or had imaginary modes came out at 0.3 to 4 times the measured value."}, "notes": ["Wavevectors q are in the reciprocal axes of the conventional cell.", "The remaining notes are on the crystal's structure and ground state.", "The gap in r²SCAN is typically 20 to 30% too narrow, by our tests."], "caution": "Some of these results are doubtful; see the notes after them.", "values": {"conductivity_W_per_m_K": null}, "structure": {"origin_choice": 2, "cell": {"a": 10.814}, "sites": [["La", "16c", 0, 0, 0], ["Zr", "16d", 0.5, 0.5, 0.5], ["O", "8a", 0.125, 0.125, 0.125], ["O", "48f", 0.4184, 0.125, 0.125]], "relaxed_in": "r²SCAN", "starting_structure": "a measured one from the Crystallography Open Database"}, "measured": ["The measured thermal conductivity of the lattice is 2.14 W/(m K), corrected for porosity, at room temperature, by laser flash analysis, on a polycrystal (Wright et al., arXiv:1912.11734, 2019).", "Defects scatter too, so a real sample's value tends to lie below a perfect crystal's."], "ground_state": {"method": "r²SCAN", "program": "dft", "energy_above_hull_meV_per_atom": 0, "magnetic_order": "none"}, "notes_on_the_results": {"notes": ["The conductivity isn't settled, since at 600 K the calculated widths of its phonons are on average 9.9% of their frequencies, and we trust this perturbation theory only up to 8%. The fitted force constants give no imaginary phonon.", "The solution itself came to 1.52 W/(m K), as a mean over directions. That and the figures below may be far off, and count as no values. In our tests, crystals that were too anharmonic mostly came out at 0.4 to 0.9 times their measured conductivities, but CuI at 4 times. The force constants were fitted to the forces in 32 randomly displaced supercells, with Born charges found by perturbation theory with r²SCAN.", "The heat capacity is 2.72 MJ/(m³ K). In displacements as large as classical thermal motion's, the cubic forces are 20% of the harmonic ones. The strongest bonds set that figure, which says little of a loosely held atom. Over all the modes, most of which carry little heat, the phonons' widths are on average 9.9% of their frequencies. Four-phonon collisions make 22% of the scattering of those that carry the heat.", "Half of the heat is carried by phonons below 51 cm⁻¹, and nine tenths below 271, in a spectrum that reaches 744. Half is carried by free paths of over 7.5 nm, in modes that hold 0.31% of the heat capacity. Half is carried by phonons that are faster than 3.3 km/s, and half by those that live longer than 1.9 ps. These medians follow whichever modes still carry the heat, so more scattering can raise them.", "By frequency, in steps of 50 cm⁻¹ from zero, the shares of the heat are 43, 26, 7, 7, 4, 4, 3 and 2%, with 3% above 400. By branch, counted from the lowest at each wavevector, the first 6 carry 25, 25, 6, 5, 1 and 3%, and the other 60 together 36%.", "These are the 8 modes with the largest shares of the heat on this mesh of 343 wavevectors, each with its number of equivalent wavevectors, its frequency, speed and lifetime, and their joint share: branch 1 at q = (1/7, 1/7, 1/7), ×8, 28 cm⁻¹, 3.5 km/s, 18 ps, 14.5%; branch 2 at q = (1/7, 1/7, 1/7), ×8, 28 cm⁻¹, 3.5 km/s, 18 ps, 14.5%; branch 1 at q = (2/7, 2/7, 0), ×12, 43 cm⁻¹, 2.8 km/s, 6.4 ps, 4.0%; branch 4 at q = (2/7, 0, 0), ×6, 58 cm⁻¹, 6.2 km/s, 2.2 ps, 4.0%; branch 7 at q = (3/7, 1/7, 1/7), ×24, 92 cm⁻¹, 4.8 km/s, 1.1 ps, 3.7%; branch 2 at q = (2/7, 0, 0), ×6, 33 cm⁻¹, 3.5 km/s, 6.0 ps, 3.5%; branch 1 at q = (2/7, 0, 0), ×6, 33 cm⁻¹, 3.5 km/s, 6.0 ps, 3.5%; branch 3 at q = (1/7, 1/7, 1/7), ×8, 52 cm⁻¹, 6.5 km/s, 1.2 ps, 3.5%. The modes nearest Γ also stand for the longer waves that the mesh misses, so their shares, and those of the lowest frequencies, depend on the mesh. The four-phonon rates are sampled at random, so the lifetime and share of a mode that is scattered mostly that way can be far off.", "It would be 22% higher without four-phonon scattering, the same with one isotope of each element, and the same by relaxation times. Tunnelling between modes gives 47% of it, or 0.71 W/(m K), which is left out of the shares of the heat above. Tunnelling isn't calculated again for any figure in grains, with one isotope or without four-phonon scattering. Our own correction for the longest sound waves, which phono3py's mesh samples poorly, gives 10% of the conductivity. In grains of 100 nm, whose walls scatter every phonon, it is 1.37 W/(m K), or 90% as much.", "At 600 K its phonons are strongly damped. Heat then also shifts their frequencies, which is left out, and can change the value by a third or more.", "A separate calculation of its harmonic spectrum, by frozen waves, found no imaginary mode at its own wavevectors.", "The remaining notes are on the crystal's structure and ground state.", "Learned potentials relaxed some other structures of this formula and put them higher, and DFT didn't calculate them, so one may still be lower."]}, "run_times": {"this_property": ["Drawing of randomly displaced supercells: 1 s on 4 vCPUs (AMD EPYC).", "r²SCAN single point, 20 runs: from 13 s (88 atoms, 4 k-points) to 31 s (110 atoms, 2 k-points) on 16 vCPUs, summing to 6.1 min.", "r²SCAN single point, 4 runs (110 atoms): from 3 s (2 k-points) to 5 s (2×2×2 k-mesh) on one H100 GPU, summing to 17 s.", "r²SCAN single point, 12 runs: from 28 s (66 atoms, 4 k-points) to 1.9 min (88 atoms, 2 k-points) on 4 vCPUs, summing to 12 min.", "r²SCAN DFPT permittivity and Born charges with their ground state (22 atoms, 3×3×3 k-mesh, 4×4×4 k-mesh for the field's response in a reduced basis): 2.9 min on 4 vCPUs (Intel Xeon 6975P-C).", "phono3py and FourPhonon, phonon Boltzmann transport with three-phonon scattering and randomly sampled four-phonon processes, after a fit of force constants to given forces (22 atoms, 343 three-phonon q-points): 82 s on 16 vCPUs (Intel Xeon).", "Together these used 3.0 vCPU-hours and 17 s of an H100."]}}